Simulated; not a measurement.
{"formula": "InPuSn2Br8", "space_group": "P2/m", "property": "magnetic ground state among collinear orders", "method": {"name": "r²SCAN+rVV10", "program": "dft", "known_error": "On compounds of Ce, Yb and the actinides in our tests, it told rightly whether a magnet has a net moment or is an antiferromagnet in 29 of 41, and gave moments to 30 of 43 that have no magnetic order."}, "notes": ["The moments are spins alone, and a site's is that within a sphere whose radius is about 0.4 of its atom's shortest bond.", "The values with spin–orbit coupling rest on a further run, with no atom moved and the spins started along c. All the others leave it out. A small change in an actinide's spin doesn't show that the coupling matters little.", "A partly filled 5f shell has several states in r²SCAN, and a calculation can end in one that is up to 0.1 eV per atom above the lowest, with another gap and another ranking of the magnetic orders.", "The moments on plutonium are the spins alone, without the orbital moment, which opposes the spin and is usually as large or larger. The real moments on plutonium, and their order, may be quite different, or they may vanish. With five 5f electrons plutonium's real moment is about 1 μB at most, and with six it is zero, so a larger spin here doesn't mean a larger real moment.", "r²SCAN puts the filled 5f levels of plutonium too high and the empty ones too low, so the real gap may be much wider than r²SCAN's, as it was by 1.5 to 2 eV in our tests of three dioxides."], "caution": "Some of these results are doubtful; see the notes after them.", "structure": {"cell": {"a": 6.81, "b": 8.877, "c": 7.09, "beta": 90.82}, "sites": [["In", "1a", 0, 0, 0], ["Pu", "1b", 0, 0.5, 0], ["Sn", "2l", 0.5, 0.2462, 0.5], ["Br", "2m", 0.2617, 0, 0.6278], ["Br", "2n", 0.2301, 0.5, 0.6627], ["Br", "4o", 0.2607, 0.2728, 0.1479]], "relaxed_in": "r²SCAN+rVV10", "starting_structure": "a calculated one from the Alexandria database"}, "values": {"magnetic_order": "ferromagnetic", "kind_of_order_is_decided_in_this_method": false, "net_moment_μB_per_formula_unit": 5.0, "magnetisation_T": 0.14, "site_moments_μB": {"Pu": 4.82}, "with_spin_orbit": {"sizes_of_spin_moments_μB": {"Pu": 4.64}, "net_spin_moment_μB_per_formula_unit": 4.85}, "without_it_on_the_same_k_points": {"sizes_of_spin_moments_μB": {"Pu": 4.82}, "net_spin_moment_μB_per_formula_unit": 5.0}, "list_of_orders": [{"order": "spins opposed in none of the Pu–Pu pairs at 6.81 Å, none at 7.09 Å and all at 8.88 Å", "energy_meV_per_magnetic_atom": 0.0}, {"order": "parallel spins", "energy_meV_per_magnetic_atom": 0}, {"order": "spins opposed in all of the Pu–Pu pairs at 6.81 Å, all at 7.09 Å and all at 8.88 Å", "energy_meV_per_magnetic_atom": 0.1}, {"order": "spins opposed in all of the Pu–Pu pairs at 6.81 Å, none at 7.09 Å and all at 8.88 Å", "energy_meV_per_magnetic_atom": 0.2}]}, "ground_state": {"method": "r²SCAN+rVV10", "program": "dft", "energy_above_hull_meV_per_atom": 73}, "notes_on_the_results": {"notes": ["By their coarse meshes of k-points, the list's energies can be several meV off.", "The lowest orders that were compared lie within 1 meV per magnetic atom of each other, so in this method the crystal would order only below about 10 K, if at all, unless other pairs of spins couple more strongly.", "The magnetic order is undecided, since the lowest states are too close to rank with confidence. One of them has opposed spins and no net moment, and the values are for another.", "This is the lowest state found from eight collinear starts. The list's distances and energies, per Pu, are from rougher runs with fewer k-points, on the structure relaxed from parallel spins. With the full k-points, and relaxed only where that promised a gain, the best other state lies within 0.1 meV per Pu of it. In the rougher runs, an opposed order at +0.5 meV per Pu has a gap in r²SCAN+rVV10 that is 0.07 eV wider than parallel spins'. The list leaves out further states, from +0.2 up."]}}